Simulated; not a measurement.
{"formula": "Ba3Hg2P4", "space_group": "C2/m", "property": "band gap", "method": {"name": "HSE06, without phonons or spin–orbit coupling, but for the values that name the coupling", "program": "dft", "known_error": "In our tests HSE06 closed several narrow gaps, of up to 0.3 eV, and an optical one of 0.75 eV. A zero can also be false where the real crystal has a lower symmetry."}, "caution": "The crystal's structure or ground state is in some doubt; see the notes after the results.", "values": {"band_gap_eV": 0.0, "band_gap_with_spin_orbit_eV": 0.0}, "structure": {"cell": {"a": 16.815, "b": 4.511, "c": 7.023, "beta": 112.44}, "sites": [["Ba", "2a", 0, 0, 0], ["Ba", "4i", 0.1437, 0, 0.5857], ["Hg", "4i", 0.3381, 0, 0.0234], ["P", "4i", 0.2069, 0, 0.1851], ["P", "4i", 0.4972, 0, 0.3393]], "relaxed_in": "r²SCAN+rVV10", "starting_structure": "a calculated one from the Open Quantum Materials Database"}, "ground_state": {"method": "r²SCAN+rVV10", "program": "dft", "energy_above_hull_meV_per_atom": 28, "band_gap_eV": 0.0, "band_gap_with_spin_orbit_eV": 0.0, "magnetic_order": "none"}, "notes_on_the_results": {"notes": ["The bands touch, cross or nearly do, so any gap is under 0.05 eV.", "The band edges aren't followed once the gap has closed, so how far the bands overlap or have crossed is unknown.", "When HSE06 is made self-consistent with spin–orbit coupling, any gap is still under 0.05 eV.", "The remaining notes are on the crystal's structure and ground state.", "The ground state's bands, in r²SCAN+rVV10, touch or overlap only slightly, and that functional can close a real gap."]}, "run_times": {"this_property": ["HSE06 single point with band energies (9 atoms, 72 k-points, bands at 5 k-points): 27 s on 16 vCPUs (Intel Xeon).", "HSE06+SOC single point with band energies (9 atoms, 72 k-points, bands at 2 k-points): 2.6 min on 32 vCPUs (Intel Xeon).", "Together these used 91 vCPU-minutes."]}}